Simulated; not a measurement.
{"formula": "MgZn2(AsO4)2", "space_group": "P2_1/c", "property": "Seebeck coefficient against doping and temperature", "of": {"carriers": "electrons"}, "method": {"name": "Boltzmann equation at a constant relaxation time, on HSE06's bands with spin–orbit coupling, as our own script fitted them to its levels and r²SCAN's", "program": "The DFT code and BoltzTraP2 26.3.1", "known_error": "In our only tests with gaps over 1 eV in r²SCAN, on three oxides and TiCoSb, whose gaps reach 2.2 eV, it fell short of all 14 measured coefficients, typically by a third. Our checks add no k-points between the lines that a note describes, so a value can occasionally be off by several times what they show, above all where many bands cross near an edge, as in a supercell."}, "notes": ["Each mass is that of one parabolic band with as many electrons and the same conductivity or Seebeck coefficient.", "The values without an axis are for grains of all orientations side by side. In so low a symmetry the axes are the conductivity's principal ones, which are found anew at each doping and temperature.", "While one sign of carrier conducts, the coefficient depends on how the relaxation time changes with energy, and not on its length. The second set of values has scattering in proportion to the density of states, which in doped crystals missed measurements by more, nearly always falling short, and sometimes had the wrong sign.", "The highest power factor is sought among the dopings of 10¹⁷ to 10²¹ per cm³ that give the coefficient the carriers' own sign, and leave the Fermi level within 0.5 eV of the gap.", "Doping only moves the Fermi level in the static crystal's bands, which is crude at 10²¹ per cm³. Phonon drag and polarons are left out, and whether the crystal can be so doped or so heated isn't calculated.", "The remaining notes are on the crystal's structure and ground state.", "The gap in r²SCAN is typically 20 to 30% too narrow, by our tests."], "structure": {"cell": {"a": 5.296, "b": 8.401, "c": 8.871, "beta": 119.76}, "sites": [["Mg", "2a", 0, 0, 0], ["Zn", "4e", 0.0175, 0.1388, 0.6127], ["As", "4e", 0.3536, 0.6939, 0.3062], ["O", "4e", 0.1762, 0.6278, 0.7436], ["O", "4e", 0.2132, 0.5668, 0.1357], ["O", "4e", 0.2753, 0.6365, 0.4595], ["O", "4e", 0.2847, 0.1982, 0.1155]], "relaxed_in": "r²SCAN", "starting_structure": "a calculated one from the Materials Project"}, "values": {"net_doping_per_cm3": [1e+18, 1e+19, 1e+20, 1e+21], "seebeck_coefficient_microvolt_per_K": {"300 K": [-373, -186, -55, null], "600 K": [-464, -269, -103, null], "900 K": [-517, -321, -142, null]}, "seebeck_coefficient_with_scattering_by_density_of_states_microvolt_per_K": {"300 K": [-327, -146, -34, null], "600 K": [-416, -224, -70, null], "900 K": [-468, -273, -101, null]}, "seebeck_coefficient_by_axis_microvolt_per_K": {"best conducting": {"300 K": [null, null, -55, null], "600 K": [null, null, -103, null], "900 K": [-517, -321, -142, null]}, "second": {"300 K": [-373, -186, null, null], "600 K": [-464, -269, -103, null], "900 K": [-517, -321, -142, null]}, "third": {"300 K": [-373, -186, -55, null], "600 K": [-464, -270, -104, null], "900 K": [-518, -322, -143, null]}}, "conductivity_over_relaxation_time_1e18_per_ohm_m_s": {"300 K": [0.071, 0.7, 6.7, null], "600 K": [0.069, 0.68, 6.6, null], "900 K": [0.067, 0.67, 6.4, null]}, "conductivity_over_relaxation_time_by_axis_1e18_per_ohm_m_s": {"best conducting": {"300 K": [null, null, 7.1, null], "600 K": [null, null, 7.0, null], "900 K": [0.071, 0.71, 6.8, null]}, "second": {"300 K": [0.069, 0.68, 6.4, null], "600 K": [0.067, 0.66, 6.3, null], "900 K": [0.065, 0.64, 6.2, null]}, "third": {"300 K": [0.068, 0.67, 6.4, null], "600 K": [0.066, 0.66, 6.3, null], "900 K": [0.064, 0.64, 6.2, null]}}, "fermi_level_above_the_conduction_band_bottom_eV": {"300 K": [-0.04, 0.03, 0.19, null], "600 K": [-0.15, -0.02, 0.18, null], "900 K": [-0.27, -0.09, 0.16, null]}, "conductivity_mass_in_electron_masses": {"300 K": [0.4, 0.4, 0.42, null], "600 K": [0.41, 0.41, 0.43, null], "900 K": [0.42, 0.42, 0.44, null]}, "seebeck_mass_in_electron_masses": {"300 K": [0.39, 0.39, 0.4, null], "600 K": [0.4, 0.4, 0.4, null], "900 K": [0.4, 0.4, 0.41, null]}, "highest_power_factor_over_relaxation_time_1e10_W_per_m_K2_s": {"300 K": null, "600 K": 7.2, "900 K": 13}, "doping_at_that_power_factor_per_cm3": {"300 K": null, "600 K": 6e+19, "900 K": 1e+20}, "seebeck_coefficient_at_that_power_factor_microvolt_per_K": {"300 K": null, "600 K": -136, "900 K": -135}, "gap_of_these_bands_eV": 4.89}, "ground_state": {"method": "r²SCAN", "program": "dft", "energy_above_hull_meV_per_atom": 0, "magnetic_order": "none"}, "notes_on_the_results": {"notes": ["The bands are r²SCAN's, corrected by a fit to HSE06's own levels at 37 k-points. Near the edges the fit misses a point that is left out of it by about 4 meV, on average.", "The bands have a gap of 4.89 eV, against a gap of 3.58 eV in r²SCAN with spin–orbit coupling.", "Within 0.3 eV of their bottom, the conduction bands have minima at Γ (one valley).", "The sums count the calculated bands' states within 1.2 eV of the band edges, with BoltzTraP2's limit on the Fermi function's argument (fd._FD_XMAX) set to 60. For the second set, our script finds the mean squared velocity at each energy in bins of 0.005 meV, on up to eight randomly shifted k-meshes.", "BoltzTraP2 interpolated the bands from 662 k-points that symmetry leaves distinct, and misses further points near the edges by about 2 meV. The crystal's lattice planes lie up to 8.4 Å apart, so each k-point near a band edge was put on a line of 12 across the zone, at right angles to those planes. As a check, the sums were repeated with lines of half as many, and with a Fourier series that is smoother from one line to the next, each time with other random shifts. That changes the given tables of Seebeck coefficients and conductivities by 5% or less, with a coefficient's size taken as at least 86 μV/K and at most 500. Any that it changes by over 5%, or doesn't give, is null, as is an axis's coefficient wherever its conductivity is. So is any mass or power factor that rests on one, or itself changes by over 10%, or whose best doping isn't settled.", "A Seebeck coefficient is also null where the Fermi level would lie over 0.5 eV beyond the gap, which wasn't calculated."]}, "run_times": {"this_property": ["r²SCAN+SOC single point with band energies, 7 runs (26 atoms, 36 k-points): from 23 s (bands at 19 k-points) to 2.0 min (bands at 61 k-points) on 16 vCPUs, summing to 8.8 min.", "Gaussian-process model of a hybrid's correction to the bands, 3 runs: 2 to 3 s each on 4 vCPUs (AMD EPYC), summing to 8 s.", "HSE06+SOC single point with band energies, 4 runs (26 atoms, 12 k-points, light settings): from 2.1 min (bands at 6 k-points) to 3.0 min (bands at 9 k-points) on 32 vCPUs (Intel Xeon), summing to 10 min.", "r²SCAN+SOC single point with band energies, 6 runs (26 atoms, 36 k-points): from 1.8 min to 5.8 min (both of those: bands at 71 k-points) on 16 vCPUs (Intel Xeon), summing to 19 min.", "BoltzTraP2, band interpolation and Boltzmann transport, 3 runs (26 atoms, 19 bands): from 28 s to 30 s (both of those: 662 irreducible k-points) on 4 vCPUs, summing to 86 s.", "BoltzTraP2, band interpolation and search for valleys (26 atoms, 19 bands, 243 irreducible k-points): 4 s on 4 vCPUs (AMD EPYC).", "Together these used 13 vCPU-hours."]}}